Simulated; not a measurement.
{"formula": "LiCl·H2O", "space_group": "Cmcm", "property": "phonon spectrum", "method": {"name": "harmonic phonons by finite displacements in r²SCAN", "program": "The DFT code for the forces and phonopy 4.13 for the interpolation, with our own scripts for the force constants and sums", "known_error": "In our tests of r²SCAN on insulators without moments, the highest optical frequency at Γ, without any longitudinal shift, was typically 1.3% from the measured one (91 crystals) and the entropy at 298 K 1.2% (62), with nine in ten within about 6 and 4%, but one soft polar mode was 30% too low."}, "notes": ["The force constants are from frozen waves at 6 distinct wavevectors, on a superlattice that is at least 10 Å across.", "The LO–TO splitting is from Born charges and ε∞ found by perturbation theory with r²SCAN.", "The optical frequencies at Γ are without the shift of the longitudinal modes.", "The sums over the modes are given whether or not the crystal survives to each temperature, and leave out anharmonicity and thermal expansion.", "An instability between the calculated wavevectors could be missed, as could a weak one to a uniform strain.", "The Debye temperature is that of a Debye spectrum with the same mean frequency, and can lie far from the usual one, which rests on the sound waves.", "The dispersion's lines are in the reciprocal axes of the conventional cell, and run from Γ up to the wave that doubles the primitive cell. A point with * is interpolated, which is least sure for the lowest branches, and can make a real mode imaginary. At ζ = 0 the longitudinal modes have their shift for that direction.", "Wavevectors q are in the reciprocal axes of the conventional cell.", "The remaining notes are on the crystal's structure and ground state.", "The gap in r²SCAN is typically 20 to 30% too narrow, by our tests."], "structure": {"cell": {"a": 7.592, "b": 7.681, "c": 7.591}, "sites": [["Li", "4a", 0, 0, 0], ["Li", "4c", 0, 0.3197, 0.25], ["O", "8f", 0, 0.2652, 0.507], ["H", "16h", 0.1004, 0.3147, 0.5705], ["Cl", "8g", 0.2389, 0.0248, 0.25]], "relaxed_in": "r²SCAN", "starting_structure": "a measured one from the Crystallography Open Database"}, "values": {"has_imaginary_modes": false, "highest_frequency_cm-1": 3569, "optical_frequencies_at_gamma_cm-1": [95, 102, 112, 115, 135, 138, 139, 139, 142, 142, 150, 157, 161, 164, 169, 169, 170, 178, 205, 218, 219, 222, 237, 247, 251, 252, 262, 278, 298, 410, 440, 477, 488, 498, 526, 545, 569, 575, 606, 613, 661, 693, 715, 755, 769, 1629, 1664, 1676, 1695, 3487, 3487, 3488, 3489, 3492, 3511, 3516, 3520], "highest_longitudinal_frequency_at_gamma_cm-1": 3569, "frequencies_at_zone_boundary_cm-1": {"q = (0, 0, 1/2)": [69, 69, 70, 70, 105, 105, 111, 111, 131, 131, 148, 148, 151, 151, 154, 154, 164, 164, 171, 171, 220, 220, 222, 222, 240, 240, 245, 245, 263, 263, 284, 284, 429, 429, 500, 500, 506, 506, 557, 557, 592, 592, 653, 653, 707, 707, 763, 763, 1654, 1654, 1688, 1688, 3488, 3488, 3490, 3490, 3515, 3515, 3516, 3516], "q = (1/2, 1/2, 0)": [69, 83, 86, 91, 92, 112, 121, 128, 133, 137, 138, 138, 143, 148, 148, 160, 162, 167, 172, 183, 203, 213, 215, 224, 224, 234, 246, 247, 284, 291, 291, 311, 410, 450, 480, 499, 530, 541, 542, 566, 591, 615, 620, 647, 652, 722, 745, 796, 1653, 1653, 1676, 1683, 3485, 3485, 3488, 3491, 3502, 3503, 3519, 3554], "q = (1, 0, 0)": [76, 91, 97, 99, 106, 111, 113, 113, 114, 123, 131, 139, 151, 152, 152, 164, 164, 174, 180, 187, 200, 203, 212, 218, 236, 247, 256, 262, 277, 292, 306, 354, 410, 447, 477, 482, 502, 514, 571, 575, 588, 597, 633, 648, 662, 711, 727, 811, 1629, 1662, 1678, 1705, 3480, 3487, 3488, 3490, 3505, 3520, 3525, 3533], "q = (1, 0, 1/2)": [79, 79, 100, 100, 106, 106, 116, 116, 121, 121, 132, 132, 154, 154, 170, 170, 179, 179, 184, 184, 192, 192, 221, 221, 246, 246, 255, 255, 275, 275, 318, 318, 426, 426, 496, 496, 504, 504, 584, 584, 602, 602, 630, 630, 669, 669, 776, 776, 1641, 1641, 1697, 1697, 3485, 3485, 3488, 3488, 3514, 3514, 3526, 3526], "q = (1/2, 1/2, 1/2)": [80, 80, 97, 97, 105, 105, 112, 112, 131, 131, 141, 141, 149, 149, 167, 167, 172, 172, 179, 179, 189, 189, 223, 223, 231, 231, 254, 254, 275, 275, 298, 298, 427, 427, 497, 497, 537, 537, 570, 570, 591, 591, 623, 623, 686, 686, 770, 770, 1654, 1654, 1679, 1679, 3486, 3486, 3490, 3490, 3502, 3502, 3533, 3533]}, "dispersion_cm-1": {"(ζ, 0, 0)": {"ζ = 0": [0, 0, 0, 95, 102, 112, 115, 135, 138, 139, 139, 142, 142, 150, 158, 161, 164, 169, 170, 178, 205, 218, 219, 222, 237, 247, 250, 251, 261, 278, 294, 298, 410, 440, 477, 488, 498, 545, 569, 569, 575, 606, 613, 661, 694, 715, 755, 769, 1629, 1664, 1676, 1695, 3487, 3487, 3488, 3489, 3492, 3511, 3516, 3569], "ζ = 1/2*": [57, 67, 86, 92, 101, 109, 120, 125, 125, 129, 135, 137, 144, 151, 154, 154, 155, 166, 179, 193, 198, 205, 215, 230, 235, 245, 251, 259, 270, 298, 301, 310, 410, 440, 480, 497, 535, 536, 556, 560, 592, 597, 619, 653, 655, 721, 739, 791, 1652, 1653, 1676, 1681, 3483, 3487, 3488, 3490, 3501, 3505, 3522, 3558], "ζ = 1": [76, 91, 97, 99, 106, 111, 113, 113, 114, 123, 131, 139, 151, 152, 152, 164, 164, 174, 180, 187, 200, 203, 212, 218, 236, 247, 256, 262, 277, 292, 306, 354, 410, 447, 477, 482, 502, 514, 571, 575, 588, 597, 633, 648, 662, 711, 727, 811, 1629, 1662, 1678, 1705, 3480, 3487, 3488, 3490, 3505, 3520, 3525, 3533]}, "(0, ζ, 0)": {"ζ = 0": [0, 0, 0, 95, 102, 112, 115, 135, 138, 139, 139, 142, 150, 157, 161, 164, 168, 169, 170, 178, 192, 205, 218, 220, 222, 237, 247, 251, 252, 278, 298, 304, 410, 473, 477, 488, 498, 526, 545, 569, 575, 606, 613, 661, 693, 715, 769, 821, 1629, 1674, 1676, 1695, 3487, 3487, 3488, 3489, 3492, 3511, 3520, 3535], "ζ = 1/2*": [58, 69, 89, 94, 102, 108, 111, 122, 124, 128, 133, 138, 144, 147, 160, 169, 170, 170, 172, 194, 197, 211, 218, 219, 223, 229, 247, 261, 263, 282, 303, 326, 410, 462, 477, 484, 510, 516, 559, 576, 590, 599, 619, 651, 676, 724, 733, 821, 1629, 1667, 1677, 1701, 3484, 3487, 3488, 3489, 3498, 3514, 3527, 3530], "ζ = 1": [76, 91, 97, 99, 106, 111, 113, 113, 114, 123, 131, 139, 151, 152, 152, 164, 164, 174, 180, 187, 200, 203, 212, 218, 236, 247, 256, 262, 277, 292, 306, 354, 410, 447, 477, 482, 502, 514, 571, 575, 588, 597, 633, 648, 662, 711, 727, 811, 1629, 1662, 1678, 1705, 3480, 3487, 3488, 3490, 3505, 3520, 3525, 3533]}, "(0, 0, ζ)": {"ζ = 0": [0, 0, 0, 95, 102, 112, 115, 135, 138, 139, 142, 142, 142, 150, 157, 161, 169, 169, 170, 178, 205, 218, 219, 222, 237, 247, 251, 252, 255, 261, 278, 298, 422, 440, 477, 488, 518, 526, 545, 569, 575, 606, 613, 693, 701, 715, 755, 769, 1648, 1664, 1676, 1695, 3487, 3488, 3489, 3492, 3511, 3516, 3516, 3520], "ζ = 1/4*": [35, 37, 59, 98, 99, 100, 106, 133, 137, 138, 139, 146, 149, 155, 158, 160, 161, 164, 168, 174, 211, 219, 224, 226, 234, 242, 247, 248, 260, 264, 278, 294, 424, 436, 484, 495, 515, 518, 549, 565, 581, 602, 625, 681, 703, 712, 757, 767, 1649, 1660, 1681, 1694, 3487, 3488, 3489, 3491, 3512, 3516, 3516, 3519], "ζ = 1/2": [69, 69, 70, 70, 105, 105, 111, 111, 131, 131, 148, 148, 151, 151, 154, 154, 164, 164, 171, 171, 220, 220, 222, 222, 240, 240, 245, 245, 263, 263, 284, 284, 429, 429, 500, 500, 506, 506, 557, 557, 592, 592, 653, 653, 707, 707, 763, 763, 1654, 1654, 1688, 1688, 3488, 3488, 3490, 3490, 3515, 3515, 3516, 3516]}}, "density_of_states": {"bin_width_cm-1": 200, "percent_of_modes": [35, 19, 16, 11, 0, 0, 0, 0, 7, 0, 0, 0, 0, 0, 0, 0, 0, 13]}, "mean_frequency_cm-1": 828, "mean_frequency_by_element_cm-1": {"Li": 278, "O": 399, "H": 1664, "Cl": 136}, "debye_temperature_of_the_mean_frequency_K": 1589, "widest_gap_cm-1": 1775, "branch_groups": [{"branches": 32, "range_cm-1": [0, 354], "kinetic_energy_percent": {"Cl": 37, "O": 31, "Li": 26}}, {"branches": 16, "range_cm-1": [410, 823], "kinetic_energy_percent": {"H": 69, "Li": 22}}, {"branches": 4, "range_cm-1": [1629, 1705], "kinetic_energy_percent": {"H": 93}}, {"branches": 8, "range_cm-1": [3480, 3569], "kinetic_energy_percent": {"H": 94}}], "zero_point_energy_meV_per_atom": 154.0, "vibrational_free_energy_meV_per_atom": {"50 K": 154, "100 K": 152, "200 K": 142, "298 K": 126, "600 K": 46, "1000 K": -106}, "vibrational_entropy_J_per_K_mol_atoms": {"50 K": 1.4, "100 K": 5.4, "200 K": 12.9, "298 K": 18.8, "600 K": 31.2, "1000 K": 41.6}, "isochoric_heat_capacity_J_per_K_mol_atoms": {"50 K": 3.3, "100 K": 8.3, "200 K": 13.4, "298 K": 16.1, "600 K": 19.3, "1000 K": 21.1}, "isochoric_specific_heat_at_298_K_J_per_g_K": 1.33, "mean_on_site_force_constant_N_per_m": {"Li": 41, "O": 563, "H": 266, "Cl": 46}, "rms_displacement_along_one_axis_at_298_K_Å": {"Li": 0.187, "O": 0.131, "H": 0.192, "Cl": 0.134}, "rms_displacement_along_one_axis_at_0_K_Å": {"Li": 0.109, "O": 0.073, "H": 0.148, "Cl": 0.064}, "rms_displacement_by_axis_at_298_K_Å": {"Li": {"a": 0.216, "b": 0.173, "c": 0.169}, "O": {"a": 0.133, "b": 0.133, "c": 0.126}, "H": {"a": 0.169, "b": 0.211, "c": 0.194}, "Cl": {"a": 0.128, "b": 0.144, "c": 0.131}}}, "measured": ["Measured on LiCl(H2O) (phase not stated): heat capacity 23.5 cal/(mol K) (279 to 360 K, mean over temperature range).", "Measured on LiCl(H2O) (phase not stated): heat capacity 23.6 cal/(mol K) (279 to 360 K).", "Measured on LiCl(H2O) (tetragonal): heat capacity 97.9 J/(mol K) (298 K).", "Measured on LiCl(H2O) (phase not stated): standard entropy 103.76 J/(mol K).", "Measured on LiCl(H2O) (phase not stated): standard entropy 103.8 J/(mol K) (298 K).", "Measured on LiCl(H2O)1 (phase not stated): standard entropy 24.58 cal/(mol K) (298 K)."], "ground_state": {"method": "r²SCAN", "program": "dft", "energy_above_hull_meV_per_atom": 0, "magnetic_order": "none"}, "notes_on_the_results": {"notes": ["The zone's boundary is listed only where a wave doubles the cell. The softest mode there has 62% of its kinetic energy on Cl, 20% on O and 15% on Li, and moves the atoms mostly along a. Li moves furthest."]}, "run_times": {"this_property": ["r²SCAN single point, 21 runs (20 atoms, 64 k-points): 11 to 17 s each on 4 vCPUs (AMD EPYC), summing to 5.7 min.", "r²SCAN single point, 63 runs (40 atoms, 32 k-points): 6 to 14 s each on 16 vCPUs (AMD EPYC), summing to 10 min.", "r²SCAN DFPT permittivity and Born charges with their ground state (20 atoms, 36 k-points, further k-points of its own for the field's response): 9 s on 16 vCPUs (AMD EPYC).", "phonopy, phonon spectrum and thermal properties from given force constants (20 atoms): 9 s on 4 vCPUs (Intel Xeon).", "phonopy, phonon density of states from given force constants (20 atoms): 4 s on 4 vCPUs (Intel Xeon).", "phonopy, phonon dispersion from given force constants (20 atoms): 2 s on 4 vCPUs (Intel Xeon).", "Together these used 3.1 vCPU-hours."]}}